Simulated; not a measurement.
{"fragment": "SiH4", "formula": "SiH4", "covered_by": "Si*, 14 in the cell, or 14.4 a nm²", "face": "CsCl-type RuSi(110)", "about": "Part of a network of reactions for the thermal atomic layer deposition of RuSi on itself. The slab was cut from the crystal at rev-vdW-DF2's lattice (a = 2.931 Å), and is 6.3 Å thick, with its lowest 50% of atoms held and Ru and Si outermost. In rev-vdW-DF2 it had the lowest surface energy of 8 endings of 5 low-index faces that aren't polar, each in its smallest cell, at chemical potentials midway between those of the film's equilibria with its two neighbouring solids. In rev-vdW-DF2's tests of this slab with Cl, CO and an adatom, a finer k-mesh than the energies' moved an energy of adsorption by up to 0.03 eV (1.5%), a wider cell (where the site was the same) by 0.02 eV (1.1%), and more held layers by 0.04 eV (2.2%), where the percentages are of those energies' mean size. The film is taken to be this form of the crystal, though it may grow in another, or be amorphous.", "method": "Plane-wave PAW DFT in our DFT code. rev-vdW-DF2 made the structures and vibrations, from starts that learned potentials proposed, and r²SCAN+rVV10, optB88-vdW and RPBE are single points on those structures. optB88-vdW is close kin to rev-vdW-DF2, so their agreement shows little. RPBE has no dispersion, so it binds large fragments too weakly, to the slab and to each other. A star marks what is adsorbed. Energies are electronic, with no zero-point energy unless they say so. PET-MAD ran with D3 dispersion. The slab is Ru32Si32, with its lowest 32 atoms held, in a cell of 0.97 nm² by 27.5 Å, with a dipole correction. Its k-mesh is 2×2 shifted for structures and 3×3 for energies, which are extrapolated from a Gaussian smearing of 0.2 eV. Each energy had a search for lower electronic states. rev-vdW-DF2's also tested for a magnet, and the other methods have spin only where it found one. In a bond or a structure the slab's atoms are marked (s) and the layer's (l), and z is from the slab's highest atom under the layer alone. Atoms count as bonded within 1.22 times the sum of their covalent radii plus 0.1 Å, and hollows of different stacking aren't told apart. Wavenumbers are with the slab held still, so by the reduced mass the stretch of a bond to one of its atoms is too low, by up to about half where that atom is much the lighter. The layer is held still too, so the stretch of a heavy atom's bond to one of its light atoms can be several times too low. The layer serves as the surface. Its atoms stay near their places in the lowest arrangement found in which all touch the slab, and none of the slab's moves by over about 1.8 Å. Each energy is taken against that layer alone. Whatever the equation names is added to the whole layer. Whether such a layer would form, or last at a process's temperature, isn't tested here.", "the_layer_alone_in_rev-vdW-DF2": {"copies_by_their_bonds": {"Si to 1 Ru and 1 Si": 10, "Si to 2 Ru and 1 Si": 4}, "contacts_of_bonding_length_between_copies": {"Si–Si": 22}}, "known_errors": ["Against 9 binding energies of H, O and small molecules on Ru, Rh and Ir, derived from measurements, the mean absolute error was 0.33 eV (29% of the mean size) in rev-vdW-DF2, 0.49 (43%) in r²SCAN+rVV10, 0.33 (29%) in optB88-vdW and 0.29 (25%) in RPBE. In rev-vdW-DF2, all of them were too strong. RPBE's error is mostly that of NH₃ and two alkanes, which it binds too weakly or not at all. In rev-vdW-DF2, 7 differences between them of over 0.2 eV (0.61 on average) were 25% off, and 100% had the right sign. So rev-vdW-DF2 missed our pass mark (0.2 eV and 25%, with differences under 50% off and 85% right in sign). Trends between faces are barely tested. No measured case had a halogen, a precursor or a large ligand, or was on Mo or a compound.", "That check is of clean faces. Among spectators only two values were checked, water's binding among O on Ru and CO's barrier to burning among O on Rh (with 0.44 of a layer, against the measured 0.5), and the mean absolute error was 0.18 eV (20% of the mean size) in rev-vdW-DF2, 0.33 (37%) in r²SCAN+rVV10, 0.18 (21%) in optB88-vdW and 0.27 (30%) in RPBE. These are too few for a pass.", "A lower arrangement may exist. A fragment that is no step's reactant has seldom had such a start.", "Of 161 random states and tops on covered faces, a search twice as long from another seed found one lower by over 0.1 eV for 29 (18%), by 1.12 eV at most, and only a higher one for 25. It found one for 1 of the 2 that had none.", "In 14 random cases with no spin in the narrower cells, VASP's r²SCAN+rVV10 gave the saddles' heights over their two ends within 0.008 eV of this program's on average (1.0% of their mean size), and 0.04 eV at worst."], "search": "The learned potential PET-MAD relaxed 32 starts, and then 16 changes to the lowest. The starts brought the free molecule down onto the layer, so a lower form may lie behind a barrier. Another learned potential relaxed the lowest again, with more starts. DFT relaxed 5 of the proposed structures.", "reaction": "SiH4(g) → SiH4*", "its_energy_eV": {"covered": {"rev-vdW-DF2": -0.22, "r²SCAN+rVV10": -0.21, "optB88-vdW": -0.27, "RPBE": 0.1, "range": "0.37 eV, 185% of their mean size (0.06 eV without RPBE)", "signs": "differ, but only by RPBE's"}, "clean": {"rev-vdW-DF2": -1.57, "r²SCAN+rVV10": -1.78, "optB88-vdW": -1.37, "RPBE": -0.94}}, "rise_from_the_clean_face_eV": {"rev-vdW-DF2": 1.35, "r²SCAN+rVV10": 1.57, "optB88-vdW": 1.09, "RPBE": 1.03, "range": "0.54 eV, 43% of their mean size (0.48 eV without RPBE)", "signs": "agree"}, "in_rev-vdW-DF2": {"bonded": "no bond to the slab", "bonded_on_the_clean_face": "Si to 2 Ru; H to 1 Ru (×2)", "bonds_to_the_slab_Å": "none, and the nearest contact is 3.44 Å", "own_bonds_Å": {"Si1–H2": 1.49, "Si1–H3": 1.49, "Si1–H4": 1.49, "Si1–H5": 1.49}, "bader_charge_e": -0.02, "bader_charges_e": {"Si1": 2.62, "H2": -0.66, "H3": -0.66, "H4": -0.66, "H5": -0.66}, "work_function_eV": {"the_layer_alone": 4.31, "with_it": 4.31}, "wavenumbers_cm-1": "34 35 69 89 155 157 874 880 883 940 941 2158 2164 2168 2172", "structure_Å": "Si1 0.00 0.00 5.82; H2 1.15 0.69 5.17; H3 -0.12 -1.38 5.26; H4 -1.25 0.76 5.55; H5 0.23 -0.07 7.29"}, "notes": ["SiH4* is bound differently on the clean face (Si to 2 Ru; H to 1 Ru (×2)), so the two faces' values are of unlike states."], "doubts": ["Some of these results are doubtful; see the notes after them."], "notes_on_the_results": {"doubts": ["In rev-vdW-DF2 1 of 2 starts of SiH4* on the clean face didn't stay as they were. The lowest of those became SiH3* + H*, 0.78 eV above the given state, which may be short-lived.", "On PET-MAD 7 of 32 starts of SiH4* on the clean face broke up, so it may split as it lands. Its state is only the lowest that stayed whole."]}, "run_times": ["a search for a fragment's layers with the learned potential PET-MAD (84 atoms): 1,604 s on 16 vCPUs (AMD EPYC).", "anneals by molecular dynamics, and relaxations with a learned potential, and not DFT (78 atoms): 102 s on one shared H100.", "relaxations with a learned potential, and not DFT, 2 runs (78 to 83 atoms): 2 to 4 s each on one shared H100.", "rev-vdW-DF2 relaxation of a slab in our DFT code, 9 runs (78 to 83 atoms): 53 to 400 s each on 16 vCPUs (AMD EPYC, Intel Xeon).", "rev-vdW-DF2 single point on a slab in our DFT code, with a search for lower electronic states, 4 runs (78 to 83 atoms): 35 to 595 s each on 16 vCPUs (AMD EPYC, Intel Xeon).", "a search for a fragment's poses with the learned potential PET-MAD (83 atoms): 198 s on 16 vCPUs (Intel Xeon).", "r²SCAN+rVV10 single point on a slab in our DFT code, with a search for lower electronic states, 2 runs (78 to 83 atoms): 134 to 169 s each on 16 vCPUs (AMD EPYC, Intel Xeon).", "optB88-vdW single point on a slab in our DFT code, with a search for lower electronic states, 2 runs (78 to 83 atoms): 30 to 31 s each on 16 vCPUs (AMD EPYC).", "RPBE single point on a slab in our DFT code, with a search for lower electronic states, 2 runs (78 to 83 atoms): 29 to 37 s each on 16 vCPUs (AMD EPYC).", "rev-vdW-DF2 force constants of an adsorbate by finite differences in our DFT code (83 atoms): 462 s on 16 vCPUs (AMD EPYC)."]}